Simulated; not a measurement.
{"material": "CuZn(110) on Ti₂N(101) (anti-rutile structure)", "family": "metal films on conducting carbides and nitrides", "design": {"metal": "CuZn(110)", "substrate": "Ti2N(101)"}, "interface": "CuZn(110) on Ti₂N(101) (anti-rutile structure)", "metal_structure": "caesium chloride", "model": "A clean film on a clean face, at 0 K. It is strained to a common cell with at least six of its atoms to a layer, and never to a smaller one or a multiple of that, even where the two lattices match, so it usually meets the face at many different sites. The work of adhesion is the work to part them, or twice the metal's surface energy if that is less. The contact angle follows from it by the Young–Dupré equation.", "method": "r²SCAN+rVV10 with PAW at 450 eV, in the DFT code. The learned potential PET-MAD searched for the face's reconstruction and the film's placing, and DFT relaxed the lowest that it found, with the ceramic's lower half held and the film's outer layers rigid. There is no dipole correction. Each material's crystal and surface energy, and an insulator's band edges, were calculated once beforehand, and aren't among this design's timed runs.", "check_against_measurements": {"summary": "The work of adhesion was compared with published wetting, mostly read at second hand (Samsonov 1980, Xiao 1996, Nicholas 1998, Frage 2002, and others). Nearly all is of liquid drops, whose works were divided by 0.78, the median ratio of the liquids' measured tensions to the calculated surface energies. Only six pairs on these crystals were scored, too few for a verdict. Changes between Ag, Cu, Co and Ni on TiN were 0.89 J/m² off, against 1.68 for predicting none. The one change of substrate was 2.7 J/m² off, against a single doubtful angle for Co on ZrN, so the least change is supported only for a change of metal. On TiN and TiC, Ag, Cu, Co and Sn came out 0.5 to 1.2 J/m² too high. Pairs that reacted in the laboratory or were disputed were left out, though some are allowed here, such as Co on TiC. The angle was not scored, and the height is unchecked. Those six are all on the rock salt structure. Two that were found later, Cu on Mo₂C and Ag on Ti₂SnC, were missed by 0.1 and 0.2 J/m². The second was calculated to wet fully, so its value is just twice silver's surface energy. The other structures are unchecked, as are films of Sb, Bi and compounds.", "properties": {"work of adhesion": {"bar": "missed, with an error in a change of 1.30 J/m² where at most 0.45 was allowed, on 4 independent changes where 8 were needed", "least_change_taken_as_resolved": "1.5 J/m²"}}}, "warnings": ["The film is perfectly ordered, and none of its elements is let gather at a face. Its contact angle is only formal."], "caution": "Some of these results are doubtful; see the notes after them.", "work_of_adhesion_J_per_m2": 2.77, "work_to_part_J_per_m2": 2.77, "work_to_part_before_sides_relax_J_per_m2": 3.39, "work_to_part_by_PET_MAD_J_per_m2": 2.27, "given_back_as_sides_relax_J_per_m2": {"film": 0.43, "ceramic": 0.2}, "contact_angle_degrees": 44, "metal_surface_energy_J_per_m2": 1.61, "ceramic_surface_energy_mean_of_both_faces_J_per_m2": 2.99, "first_layer_above_highest_ceramic_atom_angstrom": 1.88, "first_layer_to_nearest_ceramic_atom": {"Cu–Ti": {"least_angstrom": 2.59, "mean_angstrom": 2.71, "film_atoms": 9, "film_atoms_near_the_least": 9, "near_means_within_angstrom": 0.35}, "Cu–N": {"least_angstrom": 2.01, "mean_angstrom": 2.99, "film_atoms": 9, "film_atoms_near_the_least": 2, "near_means_within_angstrom": 0.35}, "Zn–Ti": {"least_angstrom": 2.62, "mean_angstrom": 2.75, "film_atoms": 9, "film_atoms_near_the_least": 9, "near_means_within_angstrom": 0.35}, "Zn–N": {"least_angstrom": 2.3, "mean_angstrom": 3.08, "film_atoms": 9, "film_atoms_near_the_least": 2, "near_means_within_angstrom": 0.35}}, "in_the_top_angstrom_of_a_cell_of_the_bare_face": "2 Ti and 2 N", "area_angstrom2": 113.8, "film_principal_strains": [0.0503, 0.0078], "angle_as_laid_between_film_shortest_in_plane_bond_and_face_shortest_repeat_degrees": 30.4, "k_mesh": [3, 2, 1], "crystals": ["Ti₂N is indexed in P42/mnm, with a = 4.925 Å, c = 3.019 Å, as DFT relaxed it. It started from the Crystallography Open Database's entry 1100031, which PET-MAD relaxed first.", "CuZn is indexed in Pm-3m, with a = 2.906 Å, as DFT relaxed it. It started from the Crystallography Open Database's entry 9008814, which PET-MAD relaxed first."], "structure_relaxed_by_PET_MAD": {"cell_angstrom": [[0.0, -9.85, 0.0], [11.553, -4.925, 0.0], [0.0, 0.0, 28.106]], "elements": ["Ti", "Ti", "Ti", "Ti", "Ti", "Ti", "Ti", "Ti", "N", "N", "N", "N", "N", "N", "N", "N", "Ti", "Ti", "Ti", "Ti", "Ti", "Ti", "Ti", "Ti", "Ti", "Ti", "Ti", "Ti", "Ti", "Ti", "Ti", "Ti", "N", "N", "N", "N", "N", "N", "N", "N", "Ti", "Ti", "Ti", "Ti", "Ti", "Ti", "Ti", "Ti", "Ti", "Ti", "Ti", "Ti", "Ti", "Ti", "Ti", "Ti", "N", "N", "N", "N", "N", "N", "N", "N", "Ti", "Ti", "Ti", "Ti", "Ti", "Ti", "Ti", "Ti", "Ti", "Ti", "Ti", "Ti", "Ti", "Ti", "Ti", "Ti", "N", "N", "N", "N", "N", "N", "N", "N", "Ti", "Ti", "Ti", "Ti", "Ti", "Ti", "Ti", "Ti", "Zn", "Zn", "Zn", "Zn", "Zn", "Zn", "Zn", "Zn", "Zn", "Cu", "Cu", "Cu", "Cu", "Cu", "Cu", "Cu", "Cu", "Cu", "Zn", "Zn", "Zn", "Zn", "Zn", "Zn", "Zn", "Zn", "Zn", "Cu", "Cu", "Cu", "Cu", "Cu", "Cu", "Cu", "Cu", "Cu", "Zn", "Zn", "Zn", "Zn", "Zn", "Zn", "Zn", "Zn", "Zn", "Cu", "Cu", "Cu", "Cu", "Cu", "Cu", "Cu", "Cu", "Cu", "Zn", "Zn", "Zn", "Zn", "Zn", "Zn", "Zn", "Zn", "Zn", "Cu", "Cu", "Cu", "Cu", "Cu", "Cu", "Cu", "Cu", "Cu"], "positions_angstrom": [[1.533, -6.443, 5.503], [1.533, -1.518, 5.503], [7.309, -6.443, 5.503], [7.309, -11.368, 5.503], [4.415, -5.875, 5.5], [4.415, -10.8, 5.5], [10.192, -5.875, 5.5], [10.192, -10.8, 5.5], [5.563, -7.443, 5.941], [5.563, -2.518, 5.941], [11.339, -7.443, 5.941], [11.339, -12.368, 5.941], [2.673, -9.793, 5.941], [2.673, -4.868, 5.941], [8.45, -9.793, 5.941], [8.45, -4.868, 5.941], [3.819, -8.294, 6.743], [3.819, -3.369, 6.743], [9.596, -8.294, 6.743], [9.596, -13.219, 6.743], [0.93, -8.944, 6.745], [0.93, -4.019, 6.745], [6.706, -8.944, 6.745], [6.706, -4.019, 6.745], [5.643, -6.412, 7.863], [5.643, -11.336, 7.863], [11.419, -6.412, 7.863], [11.419, -11.336, 7.863], [2.754, -5.902, 7.863], [2.754, -10.827, 7.863], [8.531, -5.902, 7.863], [8.531, -10.827, 7.863], [3.942, -7.395, 8.602], [3.942, -2.47, 8.602], [9.719, -7.395, 8.602], [9.719, -12.32, 8.602], [1.055, -9.843, 8.602], [1.055, -4.918, 8.602], [6.831, -9.843, 8.602], [6.831, -4.918, 8.602], [2.29, -8.388, 9.362], [2.29, -3.463, 9.362], [8.067, -8.388, 9.362], [8.067, -3.463, 9.362], [5.178, -8.849, 9.362], [5.178, -3.924, 9.362], [10.955, -8.849, 9.362], [10.955, -13.774, 9.362], [4.024, -6.4, 10.424], [4.024, -11.328, 10.422], [9.797, -6.398, 10.418], [9.801, -11.32, 10.422], [1.134, -5.909, 10.421], [1.134, -0.989, 10.417], [6.91, -5.913, 10.422], [6.91, -10.839, 10.417], [2.362, -7.366, 11.186], [2.366, -2.446, 11.186], [8.143, -7.365, 11.192], [8.141, -12.288, 11.187], [5.254, -9.87, 11.185], [5.251, -4.946, 11.195], [11.03, -9.869, 11.195], [11.027, -4.944, 11.182], [0.699, -8.38, 11.911], [0.702, -3.455, 11.911], [6.48, -8.378, 11.915], [6.48, -3.454, 11.918], [3.588, -8.86, 11.907], [3.584, -3.941, 11.926], [9.373, -8.849, 11.928], [9.366, -13.777, 11.912], [2.452, -6.451, 13.064], [2.475, -1.511, 13.05], [8.232, -6.428, 13.06], [8.232, -11.345, 13.05], [5.372, -5.866, 13.074], [5.372, -10.782, 13.062], [11.109, -5.864, 13.054], [11.117, -10.79, 13.082], [0.726, -7.417, 13.706], [0.729, -2.458, 13.723], [6.524, -7.411, 13.714], [6.514, -12.329, 13.705], [3.655, -9.851, 13.732], [3.641, -4.924, 13.773], [9.389, -9.818, 13.732], [9.391, -4.894, 13.711], [4.84, -8.334, 14.39], [4.855, -3.389, 14.417], [10.615, -8.335, 14.424], [10.643, -13.296, 14.422], [1.984, -8.871, 14.402], [1.942, -3.971, 14.378], [7.721, -8.878, 14.443], [7.76, -3.928, 14.424], [12.035, -13.691, 16.678], [8.024, -11.6, 16.333], [3.663, -10.543, 16.064], [12.98, -11.002, 16.203], [9.302, -8.988, 16.712], [5.633, -7.376, 16.72], [10.53, -16.088, 16.485], [6.216, -14.74, 16.394], [14.607, -17.919, 16.628], [12.765, -16.245, 15.541], [9.259, -13.822, 16.684], [5.563, -12.278, 16.729], [14.647, -12.988, 16.622], [10.506, -11.281, 16.488], [6.135, -9.801, 16.363], [11.979, -8.67, 16.658], [8.103, -6.755, 16.354], [3.849, -5.961, 15.524], [13.834, -14.422, 18.488], [10.145, -12.631, 18.595], [6.314, -10.953, 18.603], [15.303, -11.464, 18.474], [11.289, -10.032, 18.554], [7.451, -8.319, 18.456], [12.774, -16.915, 18.39], [8.77, -15.441, 18.513], [4.814, -13.849, 18.52], [11.239, -14.895, 18.645], [7.401, -13.256, 18.407], [15.365, -16.452, 18.555], [12.807, -12.112, 18.512], [8.795, -10.523, 18.575], [4.775, -8.925, 18.495], [10.245, -7.71, 18.591], [6.325, -6.052, 18.64], [13.747, -9.446, 18.52], [11.986, -13.487, 20.551], [8.135, -11.846, 20.551], [4.284, -10.204, 20.551], [13.27, -10.751, 20.551], [9.419, -9.11, 20.551], [5.568, -7.468, 20.551], [10.702, -16.223, 20.551], [6.851, -14.582, 20.551], [14.553, -17.865, 20.551], [13.27, -15.676, 20.551], [9.419, -14.034, 20.551], [5.568, -12.393, 20.551], [14.553, -12.94, 20.551], [10.702, -11.298, 20.551], [6.851, -9.657, 20.551], [11.986, -8.562, 20.551], [8.135, -6.921, 20.551], [4.284, -5.279, 20.551], [13.911, -14.308, 22.606], [10.06, -12.666, 22.606], [6.21, -11.025, 22.606], [15.195, -11.572, 22.606], [11.344, -9.93, 22.606], [7.493, -8.289, 22.606], [12.628, -17.044, 22.606], [8.777, -15.402, 22.606], [4.926, -13.761, 22.606], [11.344, -14.855, 22.606], [7.493, -13.214, 22.606], [15.195, -16.497, 22.606], [12.628, -12.119, 22.606], [8.777, -10.478, 22.606], [4.926, -8.836, 22.606], [10.06, -7.742, 22.606], [6.21, -6.1, 22.606], [13.911, -9.383, 22.606]]}, "structure_relaxed_by_DFT": {"cell_angstrom": [[0.0, -9.85, 0.0], [11.553, -4.925, 0.0], [0.0, 0.0, 28.106]], "elements": ["Ti", "Ti", "Ti", "Ti", "Ti", "Ti", "Ti", "Ti", "N", "N", "N", "N", "N", "N", "N", "N", "Ti", "Ti", "Ti", "Ti", "Ti", "Ti", "Ti", "Ti", "Ti", "Ti", "Ti", "Ti", "Ti", "Ti", "Ti", "Ti", "N", "N", "N", "N", "N", "N", "N", "N", "Ti", "Ti", "Ti", "Ti", "Ti", "Ti", "Ti", "Ti", "Ti", "Ti", "Ti", "Ti", "Ti", "Ti", "Ti", "Ti", "N", "N", "N", "N", "N", "N", "N", "N", "Ti", "Ti", "Ti", "Ti", "Ti", "Ti", "Ti", "Ti", "Ti", "Ti", "Ti", "Ti", "Ti", "Ti", "Ti", "Ti", "N", "N", "N", "N", "N", "N", "N", "N", "Ti", "Ti", "Ti", "Ti", "Ti", "Ti", "Ti", "Ti", "Zn", "Zn", "Zn", "Zn", "Zn", "Zn", "Zn", "Zn", "Zn", "Cu", "Cu", "Cu", "Cu", "Cu", "Cu", "Cu", "Cu", "Cu", "Zn", "Zn", "Zn", "Zn", "Zn", "Zn", "Zn", "Zn", "Zn", "Cu", "Cu", "Cu", "Cu", "Cu", "Cu", "Cu", "Cu", "Cu", "Zn", "Zn", "Zn", "Zn", "Zn", "Zn", "Zn", "Zn", "Zn", "Cu", "Cu", "Cu", "Cu", "Cu", "Cu", "Cu", "Cu", "Cu", "Zn", "Zn", "Zn", "Zn", "Zn", "Zn", "Zn", "Zn", "Zn", "Cu", "Cu", "Cu", "Cu", "Cu", "Cu", "Cu", "Cu", "Cu"], "positions_angstrom": [[1.533, -6.443, 5.503], [1.533, -1.518, 5.503], [7.309, -6.443, 5.503], [7.309, -11.368, 5.503], [4.415, -5.875, 5.5], [4.415, -10.8, 5.5], [10.192, -5.875, 5.5], [10.192, -10.8, 5.5], [5.563, -7.443, 5.941], [5.563, -2.518, 5.941], [11.339, -7.443, 5.941], [11.339, -12.368, 5.941], [2.673, -9.793, 5.941], [2.673, -4.868, 5.941], [8.45, -9.793, 5.941], [8.45, -4.868, 5.941], [3.819, -8.294, 6.743], [3.819, -3.369, 6.743], [9.596, -8.294, 6.743], [9.596, -13.219, 6.743], [0.93, -8.944, 6.745], [0.93, -4.019, 6.745], [6.706, -8.944, 6.745], [6.706, -4.019, 6.745], [5.643, -6.412, 7.863], [5.643, -11.336, 7.863], [11.419, -6.412, 7.863], [11.419, -11.336, 7.863], [2.754, -5.902, 7.863], [2.754, -10.827, 7.863], [8.531, -5.902, 7.863], [8.531, -10.827, 7.863], [3.942, -7.395, 8.602], [3.942, -2.47, 8.602], [9.719, -7.395, 8.602], [9.719, -12.32, 8.602], [1.055, -9.843, 8.602], [1.055, -4.918, 8.602], [6.831, -9.843, 8.602], [6.831, -4.918, 8.602], [2.29, -8.388, 9.362], [2.29, -3.463, 9.362], [8.067, -8.388, 9.362], [8.067, -3.463, 9.362], [5.178, -8.849, 9.362], [5.178, -3.924, 9.362], [10.955, -8.849, 9.362], [10.955, -13.774, 9.362], [4.022, -6.402, 10.425], [4.02, -11.328, 10.422], [9.792, -6.396, 10.415], [9.796, -11.318, 10.419], [1.131, -5.908, 10.42], [1.131, -0.991, 10.417], [6.905, -5.912, 10.423], [6.905, -10.837, 10.417], [2.357, -7.368, 11.185], [2.361, -2.449, 11.188], [8.138, -7.363, 11.192], [8.136, -12.285, 11.187], [5.249, -9.871, 11.185], [5.249, -4.947, 11.196], [11.02, -9.866, 11.195], [11.018, -4.942, 11.181], [0.685, -8.373, 11.892], [0.69, -3.45, 11.904], [6.473, -8.379, 11.904], [6.474, -3.451, 11.906], [3.58, -8.86, 11.896], [3.581, -3.938, 11.914], [9.357, -8.847, 11.915], [9.353, -13.773, 11.902], [2.436, -6.43, 13.045], [2.466, -1.503, 13.04], [8.22, -6.427, 13.059], [8.221, -11.342, 13.048], [5.366, -5.874, 13.064], [5.356, -10.793, 13.047], [11.099, -5.864, 13.037], [11.098, -10.791, 13.064], [0.716, -7.406, 13.696], [0.726, -2.454, 13.721], [6.528, -7.404, 13.717], [6.517, -12.317, 13.708], [3.642, -9.853, 13.74], [3.645, -4.916, 13.776], [9.386, -9.817, 13.729], [9.393, -4.898, 13.702], [4.847, -8.35, 14.376], [4.847, -3.389, 14.407], [10.618, -8.336, 14.422], [10.64, -13.294, 14.415], [1.974, -8.853, 14.389], [1.952, -3.959, 14.379], [7.726, -8.869, 14.459], [7.762, -3.93, 14.419], [12.038, -13.749, 16.64], [7.968, -11.572, 16.295], [3.645, -10.586, 15.916], [12.85, -11.122, 15.961], [9.308, -8.95, 16.693], [5.631, -7.387, 16.683], [10.477, -16.071, 16.436], [6.207, -14.756, 16.343], [14.607, -17.891, 16.6], [12.683, -16.212, 15.479], [9.206, -13.784, 16.654], [5.553, -12.307, 16.712], [14.656, -13.008, 16.598], [10.418, -11.288, 16.461], [6.079, -9.826, 16.301], [12.007, -8.714, 16.622], [8.085, -6.709, 16.319], [3.784, -6.048, 15.425], [13.838, -14.429, 18.448], [10.179, -12.65, 18.557], [6.331, -10.944, 18.551], [15.327, -11.477, 18.437], [11.298, -10.048, 18.515], [7.448, -8.33, 18.413], [12.786, -16.942, 18.341], [8.788, -15.43, 18.478], [4.795, -13.867, 18.477], [11.264, -14.922, 18.608], [7.385, -13.249, 18.397], [15.383, -16.446, 18.505], [12.84, -12.098, 18.412], [8.82, -10.534, 18.524], [4.778, -8.932, 18.465], [10.254, -7.709, 18.56], [6.344, -6.049, 18.584], [13.754, -9.474, 18.456], [11.988, -13.49, 20.502], [8.137, -11.848, 20.502], [4.286, -10.206, 20.502], [13.271, -10.754, 20.502], [9.42, -9.112, 20.502], [5.569, -7.47, 20.502], [10.704, -16.226, 20.502], [6.853, -14.584, 20.502], [14.555, -17.867, 20.502], [13.271, -15.678, 20.502], [9.42, -14.037, 20.502], [5.569, -12.395, 20.502], [14.555, -12.942, 20.502], [10.704, -11.301, 20.502], [6.853, -9.659, 20.502], [11.988, -8.565, 20.502], [8.137, -6.923, 20.502], [4.286, -5.281, 20.502], [13.913, -14.31, 22.557], [10.062, -12.669, 22.557], [6.211, -11.027, 22.557], [15.197, -11.574, 22.557], [11.346, -9.933, 22.557], [7.495, -8.291, 22.557], [12.629, -17.046, 22.557], [8.778, -15.405, 22.557], [4.928, -13.763, 22.557], [11.346, -14.858, 22.557], [7.495, -13.216, 22.557], [15.197, -16.499, 22.557], [12.629, -12.122, 22.557], [8.778, -10.48, 22.557], [4.928, -8.838, 22.557], [10.062, -7.744, 22.557], [6.211, -6.102, 22.557], [13.913, -9.386, 22.557]]}, "notes_on_the_results": {"known_limit": "The work to part is the strained film's, while the metal's surface energy is the unstrained one. The contact angle, the cap on the work of adhesion and any interface energy therefore mix the two, and may be biased where the strain changes the film's area by over 5%, as it does in this cell. The size of that bias wasn't calculated. ", "warnings": ["The ceramic's top, from which the height is taken, is at its highest Ti, and 0.20 Å above the bare face's. Of the atoms in its outer 1 Å, 8 of 8 Ti have risen by 0.12 to 0.20 Å and 6 of 8 N have sunk by 0.11 to 0.14 Å. The rest have kept their heights within 0.1 Å."]}, "run_times": ["search of a film's placings with PET-MAD (168 atoms): 148 s on 16 vCPUs (Intel Xeon).", "r²SCAN+rVV10 relaxation of a slab, 5 runs (72 to 168 atoms): 37 to 1,774 s each on 16 vCPUs (AMD EPYC, Intel Xeon)."]}